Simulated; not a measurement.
{"formula": "Ti3Al", "space_group": "Pmmn", "property": "dilute substitutional solute", "of": {"solute": "Sc"}, "method": {"name": "r²SCAN supercell, relaxed in a fixed cell and corrected for its strain", "program": "dft", "known_error": "In pure non-magnetic metals, plain r²SCAN missed 22 measured heats of solution by 0.13 eV on average and up to 0.5, 32 changes of volume by 0.6 Å³ and up to 3.8, with transition metals' the worst, and 18 bindings with a vacancy by 0.07 eV and up to 0.2, and all three heats at saturation were 0.3 to 0.7 eV too high; no compound was checked; no magnet was checked in this functional."}, "notes": ["One atom of Sc took the place of one of Ti or Al in an antiferromagnetic supercell of 64 atoms that repeats every 10.8 Å, and the atoms were relaxed in the fixed cell. Each of three unlike sites was calculated.", "An element's sites are numbered in the order in which the structure lists them."], "caution": "The crystal's structure or ground state is in some doubt; see the notes after the results.", "structure": {"origin_choice": 2, "cell": {"a": 4.642, "b": 5.589, "c": 5.149}, "sites": [["Ti", "2a", 0.25, 0.25, 0.1387], ["Ti", "4e", 0.25, 0.0024, 0.6524], ["Al", "2b", 0.25, 0.75, 0.1644]], "relaxed_in": "r²SCAN", "starting_structure": "a calculated one from the Open Quantum Materials Database"}, "values": {"replaces": "Ti", "site": ["Ti", "2a", 0.25, 0.25, 0.1387], "heat_of_solution_from_its_element_eV": 0.22, "chemical_potential_of_the_replaced_atom_for_that_heat_from_its_element_eV": -0.11, "heat_of_solution_at_saturation_eV": 0.35, "change_of_volume_Å3_per_solute_atom": 6.7}, "ground_state": {"method": "r²SCAN", "program": "dft", "energy_above_hull_meV_per_atom": 13, "magnetic_order": "antiferromagnetic"}, "notes_on_the_results": {"notes": ["Its heat of solution on Ti1 is 0.22 eV, counted from hcp Sc (space group P6_3/mmc, ferromagnetic in r²SCAN, unlike the real metal; the moments lower that metal by about 40 meV per Sc atom). That is for the growth of the host that favours the solute most, with a chemical potential, counted from the element at 0 K, of −0.11 eV for Ti, in equilibrium with solid Ti₂Al (structure by analogy). The heat would be 0.24 eV on Ti2 and 0.84 eV on Al, in the growth that favours each. So those differences needn't be site preferences. The Sc prefers the site of Ti1 to that of Al by 0.96 eV where the host is grown poorest in Ti, and the site of Ti1 to that of Al by 0.51 eV where it is poorest in Al. At saturation the heat on Ti1 is 0.35 eV, with chemical potentials, counted from the elements at 0 K, of −0.05 eV for Sc and −0.04 eV for Ti, in equilibrium with solid Sc₃Al from the Materials Project. The higher the heat at saturation, the less dissolves.", "With the Sc on Ti1, relaxing moves the nearest atoms: 4 Al by 0.04 Å outwards; 8 Ti by 0.06 Å outwards. The Sc stays on the site, and as nearest neighbours has 4 Al at 2.83 Å and 8 Ti at 2.92 to 3.05 Å. By the cell's stress and the host's bulk modulus, each atom of Sc would swell the crystal by 6.7 Å³, or 40% of a mean atom's volume. The Sc has next to no moment.", "On Ti2 the Sc would change the volume by +5.9 Å³, and has 8 Ti at 2.83 to 3.03 Å and 4 Al at 2.89 to 3.00 Å. On Al it would change the volume by +8.5 Å³, and has 12 Ti at 2.85 to 3.10 Å.", "No site between the atoms was calculated. Each cell was relaxed again after the Sc had been pushed 0.3 Å off its place, so that no symmetry could hold it. That gained no more than 0.02 eV. A lower form may still have been missed. Zero-point motion and the entropy of vibrations are left out.", "The remaining notes are on the crystal's structure and ground state.", "The crystal lies 13 meV per atom above another structure of this formula, one from the Materials Project in space group P6_3/mmc.", "DFT often gives a metal weak moments that the real one lacks, so this one's may not be real."]}, "run_times": {"this_property": ["Choice of a supercell: 2 s on 16 vCPUs (Intel Xeon).", "r²SCAN single point, 12 runs (spin-polarised): from 41 s (8 atoms, 1,512 k-points) to 16 min (64 atoms, 189 k-points) on 16 vCPUs, summing to 44 min.", "r²SCAN relaxation in a fixed cell, 9 runs (64 atoms, 16 k-points, spin-polarised): from 1.8 min (4 steps) to 4.1 min (5 steps) on 16 vCPUs, summing to 23 min.", "Together these used 18 vCPU-hours.", "Its runs, timed or not, include those on the perfect crystal, but not any shared ones behind its elements' energies and its competing phases."]}}